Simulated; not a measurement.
{"fragment": "NH2", "formula": "H2N", "covered_by": "(MeCp)*, 3 in the cell, or 1.9 a nm²", "abbreviations": {"MeCp": "methylcyclopentadienyl, C6H7"}, "face": "Ru(0001)", "about": "Part of a network of reactions for the thermal atomic layer deposition of Ru on itself. The slab was cut from the crystal at rev-vdW-DF2's lattice (a = 2.711, c = 4.276 Å), and is 6.4 Å thick, with its lowest 50% of atoms held. In rev-vdW-DF2's tests of this slab with Cl, CO and an adatom, a finer k-mesh than the energies' moved an energy of adsorption by up to 0.01 eV (0.5%), a wider cell (where the site was the same) by 0.01 eV (0.6%), and more held layers by 0.07 eV (3.3%), where the percentages are of those energies' mean size.", "method": "Plane-wave PAW DFT in our DFT code. rev-vdW-DF2 made the structures and vibrations, from starts that learned potentials proposed, and r²SCAN+rVV10, optB88-vdW and RPBE are single points on those structures. optB88-vdW is close kin to rev-vdW-DF2, so their agreement shows little. RPBE has no dispersion, so it binds large fragments too weakly, to the slab and to each other. A star marks what is adsorbed. Energies are electronic, with no zero-point energy unless they say so. PET-MAD ran with D3 dispersion. The slab is Ru100, with its lowest 50 atoms held, in a cell of 1.59 nm² by 22.5 Å, with a dipole correction. Its k-mesh is 2×2 shifted for structures and 3×3 shifted for energies, which are extrapolated from a Gaussian smearing of 0.2 eV. Each energy had a search for lower electronic states. rev-vdW-DF2's also tested for a magnet, and the other methods have spin only where it found one. In a bond or a structure the slab's atoms are marked (s) and the layer's (l), and z is from the slab's highest atom under the layer alone. Atoms count as bonded within 1.22 times the sum of their covalent radii plus 0.1 Å, and hollows of different stacking aren't told apart. Wavenumbers are with the slab held still, so by the reduced mass the stretch of a bond to one of its atoms is too low, by up to about half where that atom is much the lighter. The layer is held still too, so the stretch of a heavy atom's bond to one of its light atoms can be several times too low. The layer's copies are spectators, and whatever the equation names is added to them. Every structure has that same count, which stay whole on the slab but are arranged anew, and its energy is taken against the layer alone, as its own search arranged it, which needn't be the lowest way. What is added can squeeze the spectators into the rest of a small cell, which can cost more than on a wide face at this coverage. Only a metal atom that is added, bare or in a complex, may bond to spectators, and not if one of its ligands is their like. Any other bond to one counts as another species, and so as another step. Whether such a layer would form, or last at a process's temperature, isn't tested here.", "the_layer_alone_in_rev-vdW-DF2": {"copies_by_their_bonds": {"C to 1 Ru (×5)": 2, "C to 1 Ru (×4); C to 2 Ru": 1}}, "known_errors": ["Against 9 binding energies of H, O and small molecules on Ru, Rh and Ir, derived from measurements, the mean absolute error was 0.33 eV (29% of the mean size) in rev-vdW-DF2, 0.49 (43%) in r²SCAN+rVV10, 0.33 (29%) in optB88-vdW and 0.29 (25%) in RPBE. In rev-vdW-DF2, all of them were too strong. RPBE's error is mostly that of NH₃ and two alkanes, which it binds too weakly or not at all. In rev-vdW-DF2, 7 differences between them of over 0.2 eV (0.61 on average) were 25% off, and 100% had the right sign. So rev-vdW-DF2 missed our pass mark (0.2 eV and 25%, with differences under 50% off and 85% right in sign). Trends between faces are barely tested. No measured case had a halogen, a precursor or a large ligand, or was on Mo or a compound.", "That check is of clean faces. Among spectators only two values were checked, water's binding among O on Ru and CO's barrier to burning among O on Rh (with 0.44 of a layer, against the measured 0.5), and the mean absolute error was 0.18 eV (20% of the mean size) in rev-vdW-DF2, 0.33 (37%) in r²SCAN+rVV10, 0.18 (21%) in optB88-vdW and 0.27 (30%) in RPBE. These are too few for a pass.", "A lower arrangement may exist. A fragment that is no step's reactant has seldom had such a start.", "Of 161 random states and tops on covered faces, a search twice as long from another seed found one lower by over 0.1 eV for 29 (18%), by 1.12 eV at most, and only a higher one for 25. It found one for 1 of the 2 that had none.", "In 14 random cases with no spin in the narrower cells, VASP's r²SCAN+rVV10 gave the saddles' heights over their two ends within 0.008 eV of this program's on average (1.0% of their mean size), and 0.04 eV at worst."], "search": "The learned potential PET-MAD relaxed 73 starts, and then 32 changes to the lowest. Some were set aside, as a spectator broke up (10 starts); it bonded to a spectator (4 starts). Another learned potential relaxed the lowest again. DFT relaxed 4 of the proposed structures.", "reaction": "NH3(g) → NH2* + 0.5 H2(g)", "its_energy_eV": {"covered": {"rev-vdW-DF2": -0.56, "r²SCAN+rVV10": -0.62, "optB88-vdW": -0.57, "RPBE": 0.04, "range": "0.66 eV, 147% of their mean size (0.06 eV without RPBE)", "signs": "differ, but only by RPBE's"}, "clean": {"rev-vdW-DF2": -0.75, "r²SCAN+rVV10": -0.81, "optB88-vdW": -0.73, "RPBE": -0.18}}, "rise_from_the_clean_face_eV": {"rev-vdW-DF2": 0.18, "r²SCAN+rVV10": 0.2, "optB88-vdW": 0.17, "RPBE": 0.22, "range": "0.05 eV, 26% of their mean size (0.03 eV without RPBE)", "signs": "agree"}, "in_rev-vdW-DF2": {"bonded": "N to 2 Ru", "bonded_on_the_clean_face": "N to 2 Ru", "bonds_to_the_slab_Å": {"N1–Ru(s)": [2.12, 2.12]}, "own_bonds_Å": {"N1–H2": 1.02, "N1–H3": 1.02}, "bader_charge_e": -0.37, "bader_charges_e": {"N1": -1.06, "H2": 0.35, "H3": 0.34}, "work_function_eV": {"the_layer_alone": 3.84, "with_it": 3.68}, "wavenumbers_cm-1": "169 294 463 622 625 674 1487 3321 3411", "to_the_nearest_spectators_Å": ["H3–H(l) 2.34", "H3–H(l) 3.18", "N1–H(l) 3.53"], "structure_Å": "N1 0.00 0.00 1.61; H2 -0.02 0.84 2.20; H3 -0.02 -0.82 2.22; Ru(s) -1.33 0.02 -0.04; Ru(s) 1.30 0.02 -0.06; H(l) 0.59 -3.00 2.81; H(l) -2.30 -2.99 2.62; H(l) 3.17 1.35 2.42"}, "notes": ["Some of the clean face's values are from a cell of another width."], "run_times": ["a search for a fragment's layers with the learned potential PET-MAD (217 atoms): 6,153 s on 16 vCPUs (AMD EPYC).", "anneals by molecular dynamics, and relaxations with a learned potential, and not DFT (139 atoms): 61 s on one shared H100.", "relaxations with a learned potential, and not DFT, 2 runs (139 to 142 atoms): 1 to 2 s each on one shared H100.", "rev-vdW-DF2 relaxation of a slab in our DFT code, 8 runs (139 to 142 atoms): 205 to 1,147 s each on 16 vCPUs (AMD EPYC, Intel Xeon).", "rev-vdW-DF2 single point on a slab in our DFT code, with a search for lower electronic states, 4 runs (139 to 142 atoms): 71 to 1,580 s each on 16 vCPUs (AMD EPYC, Intel Xeon).", "a search for a fragment's poses with the learned potential PET-MAD (103 atoms): 117 s on 16 vCPUs (Intel Xeon).", "a search for a fragment's poses among spectators with the learned potential PET-MAD (142 atoms): 748 s on 16 vCPUs (Intel Xeon).", "r²SCAN+rVV10 single point on a slab in our DFT code, with a search for lower electronic states, 2 runs (139 to 142 atoms): 377 to 459 s each on 16 vCPUs (AMD EPYC).", "optB88-vdW single point on a slab in our DFT code, with a search for lower electronic states, 2 runs (139 to 142 atoms): 137 to 242 s each on 16 vCPUs (Intel Xeon).", "RPBE single point on a slab in our DFT code, with a search for lower electronic states, 2 runs (139 to 142 atoms): 64 to 110 s each on 16 vCPUs (AMD EPYC).", "rev-vdW-DF2 force constants of an adsorbate by finite differences in our DFT code (142 atoms): 830 s on 16 vCPUs (Intel Xeon)."]}